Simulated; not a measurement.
{"capacitor": "A film of polar (Pca2₁) Hf₀.₅Zr₀.₅O₂ (001), 8 cation planes thick, at the polar bulk's lattice, between ZrN(110) electrodes", "model": "It's a periodic stack at 0 K, which starts as one domain with abrupt, coherent interfaces, though the search may move their outermost anions. One slab of the electrode joins the film's top to the next image's bottom, which shorts the capacitor. The cell's area is 79.2 Å², each plane has 6 of the film's cations, and the electrodes are strained onto it. The alloy is one ordered arrangement, with the same composition in every layer, so its gap can differ from a random alloy's. Unless a change is named, the film starts stoichiometric, with each face ending in half of a plane of O, one for each outermost cation. Polarisation is counted from the cubic fluorite's, with every O kept between its two planes of cations.", "method": "Plane-wave PAW DFT in VASP 6.6.1 at 520 eV, with 2 irreducible k-points, Gaussian smearing of 0.15 eV and no spin. For each face the learned potential PET-MAD proposed structures, from a basin-hopping search of the registry and the outermost atoms' places, at one orientation of the electrode. Where it found several low ones, they were ranked by three DFT steps each, in a film of 6 cation planes whose middle was held as in the bulk. The whole stack's atoms and its third cell vector were then relaxed in r²SCAN+rVV10, with PET-MAD proposing the steps. Every other method is a single point on that structure. A barrier is the distance from the Fermi level to the film's band edge, extrapolated to its outermost cations along the straight line of the electrostatic potential at its middle's atoms, whose slope is the field. In a polar (001) fluorite that line is fitted with a tail from each face, which falls to 31% a plane, so its field is the one that the middle would have without the faces' distortions. r²SCAN+rVV10's edges are those of a crystal that repeats the film's middle, on a Γ-centred mesh and without spin–orbit coupling. Each other method's edges are those, moved by its difference from r²SCAN+rVV10 in the bulk. r²SCAN+rVV10, PBEsol, LDA and RPBE, whose gaps are too small, are each self-consistent in the whole stack, as is TASK, whose gap is wider. The values with HSE06's edges keep r²SCAN+rVV10's potential and Fermi level in the stack. The polarisation is the Berry phase of the crystal that repeats the middle, and the displacement field adds the electrons' response to the film's field, by PBEsol's optical permittivity. A layer's offset is null where it lacks a fifth or more of the bulk's anions. A contact is a pair within 1.2 times the sum of its covalent radii, and isn't a bond where anions lie between two metals.", "known_errors": "These ideal interfaces miss our marks against measured ones, which are rough, oxidised and full of defects. Our 52 barriers with HSE06's edges are a mean of 0.6 eV (28%) off, counting three that we couldn't calculate as wholly wrong, and their changes between electrodes 0.47 eV (94%), with 71% of signs right. In GaN the Fermi level always came out too near the valence band, by up to 1.2 eV. In our own tests, HSE06 in the whole stack differed from its edges alone by a mean of 0.15 eV, and by up to 0.7 (25%). An electrode twice as thick moved two stacks' barriers by up to 0.07 eV (3%), and Quantum ESPRESSO matched VASP's PBEsol barriers to a mean of 0.01 eV (under 1%). The barriers' changes on switching also miss our mark. Eight are a mean of 0.7 eV (130%) from measured ones, which is worse than guessing no change. SrRuO₃'s screening length on BaTiO₃ is 2.1 and 3.4 times two measured ones. An electrode twice as thick moved two stacks' changes by 0.05 eV (14 and 10%). Faces of nearly the same energy can have very different barriers, and the search can miss a lower one. Between HfO₂, Hf₀.₅Zr₀.₅O₂ and ZrO₂ on one electrode, beyond the usual shift between those films, 30% of the barriers differed by over 0.25 eV (14% of their mean), and the worst by 2.5 eV, which can reverse the change on switching. So such a difference may come from the face that was found, and not from the film or electrode.", "numerical_checks": "The relaxation took 7 DFT points, and left a largest force of 0.021 eV/Å. With the faces' tails fitted, r²SCAN+rVV10's voltage across the film, as the top's barrier less the bottom's, is -0.26 V, where a plain line gives -0.26. A single point with spin ended with no moment over 0.05 µB. A finer k-mesh moves PBEsol's barriers by up to 0.052 eV (1.3% of its gap), and the voltage across the film from -0.236 to -0.287 V (by 22%).", "doubts": ["The electrode is strained by up to 6.4%."], "the_film's_bulk": {"lattice": "stress-free", "atoms_in_its_cell": 12, "that_cell's_r²SCAN+rVV10_edges_A": [5.245, 5.035, 5.057], "angles_deg": [90.0, 90.0, 90.0], "gaps_eV": {"r²SCAN+rVV10": 4.59, "PBEsol": 4.03, "LDA": 3.97, "RPBE": 4.14, "TASK": 5.33, "HSE06": 5.75}, "the_polar_phase's_r²SCAN+rVV10_polarisation_across_the_film_uC_per_cm2": 54.7, "its_PBEsol_optical_permittivity": 5.22}, "the_electrodes": {"crystal": "rock-salt ZrN", "face": "ZrN(110)", "r²SCAN+rVV10_bulk_a_b_c_A": [4.577, 4.577, 4.577], "principal_strains_to_fit_the_film_percent": [-4.7, -6.4], "atomic_planes": 6, "atoms_in_its_first_plane": {"Zr": 6, "N": 6}}, "on_switching": {"about": "The downward state is the upward one inverted. Each polarity has its own lowest interfaces, so these include any change in their bonding or registry, which a real electrode may not follow. The effective screening length is ε₀ times the barrier's change over the displacement field's, and is negative where that bonding outweighs the imperfect screening.", "either_electrode": {"electron_barrier_with_the_polarisation_pointing_away_less_towards_it_eV": {"r²SCAN+rVV10": 0.26, "PBEsol": 0.24, "LDA": 0.22, "RPBE": 0.24, "TASK": 0.28, "the_methods_agree_in_sign": "yes", "PBEsol_on_a_finer_k-mesh": 0.29}, "r²SCAN+rVV10_effective_screening_length_A": 0.022}}, "polarised_upwards": {"outcome": "It stays polar, with 94% of the bulk's polarisation across its middle.", "between_the_outermost_cation_planes_A": 17.99, "barriers_at_the_bottom_and_top_eV": {"HSE06's edges on r²SCAN+rVV10's line-up": {"for_electrons": [1.45, 1.2], "for_holes": [4.31, 4.56]}, "r²SCAN+rVV10": {"for_electrons": [1.03, 0.78], "for_holes": [3.57, 3.83]}, "PBEsol": {"for_electrons": [0.94, 0.7], "for_holes": [3.1, 3.34]}, "LDA": {"for_electrons": [0.89, 0.67], "for_holes": [3.09, 3.32]}, "RPBE": {"for_electrons": [0.96, 0.73], "for_holes": [3.19, 3.42]}, "TASK": {"for_electrons": [1.21, 0.93], "for_holes": [4.13, 4.41]}, "PBEsol_on_a_finer_k-mesh": {"for_electrons": [0.99, 0.7], "for_holes": [3.05, 3.33]}}, "upward_field_in_the_film_MV_per_cm": {"r²SCAN+rVV10": -1.4, "PBEsol": -1.3, "LDA": -1.2, "RPBE": -1.3, "TASK": -1.6}, "r²SCAN+rVV10_in_the_middle": {"upward_polarisation_of_its_structure_at_no_field_uC_per_cm2": 51.7, "upward_displacement_field_uC_per_cm2": 51.0, "strain_across_the_film_percent": 0.2}, "r²SCAN+rVV10_cation_planes_from_the_bottom": {"height_A": [0.0, 2.51, 5.07, 7.6, 10.14, 12.67, 15.22, 17.99], "cations'_offset_above_their_layer's_anions_A": [null, 0.24, 0.28, 0.27, 0.28, 0.27, 0.22, null], "that_offset_in_the_bulk_A": [0.29, 0.29, 0.29, 0.29, 0.29, 0.29, 0.29, 0.29], "states_at_the_Fermi_level_per_eV_and_cation": [0.026, 0.0016, 0.00015, 3.6e-05, 0.00015, 0.0016, 0.014, 0.13], "nearest_phase_of_each_pair_of_neighbouring_layers": ["polar upwards", "polar upwards", "polar upwards", "polar upwards", "polar upwards", "polar upwards", "polar upwards, but distorted"], "cations'_mean_Bader_charge_e": [2.57, 2.66, 2.67, 2.67, 2.67, 2.66, 2.63, 2.44]}, "r²SCAN+rVV10_interfaces": {"bottom": {"outermost_cations_to_the_electrode's_first_plane_A": 2.87, "that_plane's_buckling_A": 1.55, "outermost_non-metals'_heights_beyond_those_cations_A": {"O": [1.28, 1.28, 1.39, 1.43, 1.43, 1.5]}, "contacts_from_the_film_to_the_electrode": [{"pair": "Zr–N", "per_nm2": 2.5, "shortest_and_mean_A": [2.06, 2.17]}, {"pair": "O–Zr", "per_nm2": 15.1, "shortest_and_mean_A": [2.09, 2.18]}, {"pair": "Hf–N", "per_nm2": 1.3, "shortest_and_mean_A": [2.11, 2.11]}, {"pair": "Zr–Zr", "per_nm2": 11.4, "shortest_and_mean_A": [3.13, 3.57]}, {"pair": "Hf–Zr", "per_nm2": 8.8, "shortest_and_mean_A": [3.19, 3.71]}], "the_film_is_reconstructed_here": "Its atoms under the outermost cations lie up to 0.6 Å from the bulk's sites.", "Bader_charge_of_the_electrode's_nearer_half_e_per_nm2": 2.79, "outermost_non-metals'_mean_Bader_charges_e": {"O": -1.36}, "search": "PET-MAD relaxed 192 structures, and DFT tried 4. In J/m² over the chosen one they had 0.07, 0.00, 0.03, 0.04 in r²SCAN+rVV10, roughly, and -0.01, 0.00, 0.01, 0.05 on PET-MAD."}, "top": {"outermost_cations_to_the_electrode's_first_plane_A": 1.99, "that_plane's_buckling_A": 0.83, "outermost_non-metals'_heights_beyond_those_cations_A": {"O": [0.5, 0.52, 0.56, 0.59, 0.64, 0.68]}, "contacts_from_the_film_to_the_electrode": [{"pair": "O–Zr", "per_nm2": 15.1, "shortest_and_mean_A": [2.13, 2.2]}, {"pair": "Zr–N", "per_nm2": 7.6, "shortest_and_mean_A": [2.15, 2.25]}, {"pair": "Hf–N", "per_nm2": 5.0, "shortest_and_mean_A": [2.18, 2.21]}, {"pair": "Zr–Zr", "per_nm2": 18.9, "shortest_and_mean_A": [2.96, 3.35]}, {"pair": "Hf–Zr", "per_nm2": 15.1, "shortest_and_mean_A": [3.13, 3.4]}], "the_film_is_reconstructed_here": "Its outermost cations lie up to 1.9 Å from the bulk's sites, and its atoms under the outermost cations lie up to 1.3 Å from the bulk's sites.", "Bader_charge_of_the_electrode's_nearer_half_e_per_nm2": 0.03, "outermost_non-metals'_mean_Bader_charges_e": {"O": -1.37}, "search": "PET-MAD relaxed 192 structures, and DFT tried 3. In J/m² over the chosen one they had 0.10, 0.00, 0.00 in r²SCAN+rVV10, roughly, and -0.03, -0.02, 0.00 on PET-MAD."}}, "r²SCAN+rVV10_structure": {"formula": "O96Hf24Zr60N36", "cell_A": [[5.245, 0.0, 0.0], [0.005, 15.105, 0.0], [1.45, -0.718, 31.42]], "only_these_atoms_are_printed": "those from 0.7 Å inside the outermost cations' planes to 3.7 Å outside", "atoms_x_y_z_A": "N 0.93 6.71 -3.20; N 2.70 4.21 -3.18; N 4.45 9.24 -3.09; N 4.47 1.60 -3.02; Zr 2.68 7.98 -3.01; Zr 1.00 10.38 -3.01; Zr 4.40 5.54 -2.96; Zr 0.91 2.97 -2.93; Zr 2.70 0.37 -2.82; Zr 4.63 12.99 -2.81; N 2.75 11.84 -2.78; N 0.98 14.16 -1.64; O 2.02 1.92 -1.50; O 0.04 4.26 -1.43; O 3.56 6.78 -1.43; O 0.29 11.56 -1.39; O 1.58 9.03 -1.28; O 3.60 14.13 -1.28; Zr 2.10 12.67 -0.77; Hf 5.12 14.88 0.01; Hf 0.07 10.05 0.01; Zr 2.44 7.60 0.09; Hf 4.96 5.03 0.32; Zr 2.33 2.42 0.33; O 3.57 11.07 0.45; Zr 2.34 9.82 17.73; Hf 0.45 12.47 18.03; Hf 4.35 7.21 18.25; Zr 3.76 14.84 18.40; Zr 1.01 4.73 18.44; O 4.09 11.04 18.49; O 2.64 6.03 18.51; O 0.46 0.84 18.55; O 4.47 3.48 18.58; O 0.74 8.49 18.63; O 2.20 13.53 18.67; N 1.47 11.05 19.40; N 3.35 8.56 19.70; N 4.87 13.54 19.79; N 5.17 6.00 19.87; Zr 5.06 9.81 20.03; Zr 3.17 12.22 20.09; N 3.22 0.94 20.09; N 1.60 3.47 20.11; Zr 1.67 7.28 20.15; Zr 3.42 4.67 20.17; Zr 1.41 14.84 20.19; Zr 5.04 2.18 20.23; Zr 4.22 7.24 21.65; N 4.15 11.02 21.66; Zr 0.63 12.28 21.66; N 0.68 8.55 21.67; Zr 2.45 9.73 21.69"}}, "notes_on_the_results": {"doubts": ["In this stack, the bottom electrode's plane 1, counted from the film, rearranged, with atoms 0.4 Å (rms) from its crystal's sites."]}, "run_times": ["r²SCAN+rVV10 relaxation of the film's bulk crystal in VASP (12 atoms): 974 s on 32 vCPUs (AMD EPYC).", "r²SCAN+rVV10, PBEsol, LDA, RPBE, TASK band edges of the film's bulk crystal in VASP (12 atoms): 110 s on 32 vCPUs (AMD EPYC).", "HSE06 band edges of the film's bulk crystal in VASP (12 atoms): 2,856 s on 32 vCPUs (AMD EPYC).", "r²SCAN+rVV10 Berry phases and PBEsol optical permittivity of the film's bulk crystal in VASP (12 atoms): 1,084 s on 32 vCPUs (AMD EPYC).", "r²SCAN+rVV10 relaxation of an electrode's bulk crystal in VASP (8 atoms): 993 s on 16 vCPUs (AMD EPYC).", "search for an interface's structure with the learned potential PET-MAD, 2 runs (144 atoms): 588 to 935 s each on 32 vCPUs (AMD EPYC, Intel Xeon).", "first relaxation of a capacitor with the learned potential PET-MAD, 7 runs (180 to 216 atoms): 14 to 47 s each on 8 vCPUs (AMD EPYC).", "r²SCAN+rVV10 relaxation of a capacitor in VASP, with steps from PET-MAD, 7 runs (180 to 216 atoms): 2,319 to 6,865 s each on 32 vCPUs (AMD EPYC, Intel Xeon).", "r²SCAN+rVV10 single point of a capacitor in VASP, with Bader charges by critic2 (216 atoms): 2,073 s on 32 vCPUs (Intel Xeon).", "PBEsol, LDA, RPBE single points of a capacitor in VASP (216 atoms): 1,774 s on 32 vCPUs (AMD EPYC).", "PBEsol single point of a capacitor in VASP (216 atoms): 2,128 s on 32 vCPUs (AMD EPYC).", "r²SCAN+rVV10 single point of a capacitor with spin in VASP (216 atoms): 3,931 s on 32 vCPUs (AMD EPYC).", "TASK single point of a capacitor in VASP (216 atoms): 1,208 s on 32 vCPUs (Intel Xeon).", "r²SCAN+rVV10 band edges and Berry phase of a crystal that repeats the film's middle in VASP (12 atoms): 93 s on 32 vCPUs (Intel Xeon)."]}